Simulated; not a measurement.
{"formula": "Zr6TaIn5", "space_group": "Cmmm", "property": "electric field gradients and quadrupole couplings", "method": {"name": "r²SCAN", "program": "dft", "known_error": "In our tests on 74 crystals, 83 quadrupole couplings of various elements lay typically 10% from the measured ones, and within 25% four times in five, though small ones can be far off."}, "notes": ["The gradients are for atoms at rest. Vzz is the tensor's principal value of largest size. A coupling is the size of eQVzz/h, for the isotope's tabulated quadrupole moment Q (Stone, IAEA, INDC(NDS)-0833, 2021). A site's number counts its element's sites in the structure's order.", "Spin–orbit coupling is left out, which can move the gradients at and beside Ta and In. In our tests it moved some heavy elements' by next to nothing, and Bi's in Bi₂Se₃ by over half."], "caution": "Some of these results are doubtful; see the notes after them.", "values": {"sites": {"Zr1": {"Vzz_1e21_V_per_m2": -6.72, "asymmetry": 0.58, "isotope": "91Zr", "quadrupole_coupling_size_MHz": 28.6, "highest_NQR_line_MHz": 8.1}, "Zr2": {"Vzz_1e21_V_per_m2": 4.77, "asymmetry": 0.75, "isotope": "91Zr", "quadrupole_coupling_size_MHz": 20.3, "highest_NQR_line_MHz": 5.6}, "Ta": {"Vzz_1e21_V_per_m2": -8.84, "asymmetry": 0.51, "isotope": "181Ta", "quadrupole_coupling_size_MHz": 677, "highest_NQR_line_MHz": 141}, "In1": {"Vzz_1e21_V_per_m2": -8.94, "asymmetry": 0.26, "Vzz_axis": "along c", "isotope": "115In", "quadrupole_coupling_size_MHz": 167, "highest_NQR_line_MHz": 27.7}, "In2": {"Vzz_1e21_V_per_m2": -5.81, "asymmetry": 0.68, "Vzz_axis": "along c", "isotope": "115In", "quadrupole_coupling_size_MHz": 108, "highest_NQR_line_MHz": 17.4}, "In3": {"Vzz_1e21_V_per_m2": -11.1, "asymmetry": 0.13, "Vzz_axis": "along c", "isotope": "115In", "quadrupole_coupling_size_MHz": 207, "highest_NQR_line_MHz": 34.4}}}, "structure": {"cell": {"a": 4.506, "b": 13.812, "c": 8.384}, "sites": [["Zr", "4k", 0, 0, 0.2415], ["Zr", "8n", 0, 0.3349, 0.241], ["Ta", "2b", 0.5, 0, 0], ["In", "2c", 0.5, 0, 0.5], ["In", "4i", 0, 0.1602, 0], ["In", "4j", 0, 0.1689, 0.5]], "relaxed_in": "r²SCAN", "starting_structure": "a calculated one from the Alexandria database"}, "ground_state": {"method": "r²SCAN", "program": "dft", "energy_above_hull_meV_per_atom": 51, "magnetic_order": "none"}, "notes_on_the_results": {"notes": ["By Löwdin's projections, In1's p orbital along the axis of Vzz holds 0.91 electrons, and the two across it 0.74 each on average; In2's p orbital along the axis of Vzz holds 0.90 electrons, and the two across it 0.82 each on average; In3's p orbital along the axis of Vzz holds 0.92 electrons, and the two across it 0.75 each on average. These counts move charge from anions to cations, so they compare only between sites with like neighbours, and to about 0.03 electron. In our tests an imbalance of under 0.2 electron followed the gradient poorly.", "At Zr1, Zr2 and Ta, a coarser mesh of k-points may change the gradient by up to a quarter, or by 0.04 × 10²¹ V/m² where it is small."]}, "run_times": {"this_property": ["r²SCAN single point with electric field gradients, 2 runs (12 atoms): 9 s (400 k-points) and 18 s (750 k-points) on 16 vCPUs (AMD EPYC).", "r²SCAN single point (12 atoms, 400 k-points): 12 s on 16 vCPUs (AMD EPYC).", "Together these used 10 vCPU-minutes."]}}